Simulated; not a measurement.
{"formula": "CoNiCuGe", "space_group": "F-43m", "property": "orbital make-up of the electronic states", "method": {"name": "r²SCAN, with Löwdin's projections of the states", "program": "our DFT code", "known_error": "In our tests on 61 crystals, our DFT code and VASP agreed within 0.05 eV on a centre and 1 point on a share nine times in ten, but another choice of orbitals often changes a share by 10 to 60% of itself, and typically moves a centre by 0.1 eV, or by 0.3 for an early metal's d and 0.7 for a metal's p."}, "notes": ["Our DFT code projects the states on free atoms' orbitals, made orthogonal by Löwdin's method, and our own script averages over energy, so counts and shares are approximate.", "A shell's centre is the mean energy of the middle 80% of its filled states, over all its element's atoms, and its marks are the means around their 10% and 90% points. Its count includes its share of the bonds, so a formally empty shell has one too.", "Energies are from the Fermi level, and states are counted down to −12 eV, or −17 for Ge 4s and Ge 4p. A shell may have gaps between its marks, so its centre is a mean and needn't be a level. Weight in a distant band can pull a mark far out, and the centre too.", "Densities of states are of both spins, and are converged to about 5%, except beside narrow peaks and in dips. Those at the Fermi level are averaged over about 0.1 eV, so beside a steep edge they take in its tail.", "The rest of the states lies in shells that aren't named, such as most elements' outer s, or in no orbital, as between the atoms. Most metals' empty p shells aren't projected on, so their neighbours' counts and shares take in part of that weight.", "The remaining notes are on the crystal's structure and ground state.", "r²SCAN puts the magnetic metals Cr, Fe and Co too low in energy beside many of their compounds, so one that has been made can seem unstable, most of all where that element is among its competing phases.", "r²SCAN can give a metal moments that are too large, or that the real one lacks, and can choose the wrong order."], "structure": {"cell": {"a": 5.679}, "sites": [["Co", "4a", 0, 0, 0], ["Ni", "4b", 0.5, 0.5, 0.5], ["Cu", "4c", 0.25, 0.25, 0.25], ["Ge", "4d", 0.75, 0.75, 0.75]], "relaxed_in": "r²SCAN", "starting_structure": "a calculated one from the Open Quantum Materials Database"}, "values": {"filled_shells": {"Co 3d": {"electrons_per_atom": 7.9, "centre_eV": -2.33, "lower_mark_eV": -4.6, "upper_mark_eV": -0.7}, "Ni 3d": {"electrons_per_atom": 8.9, "centre_eV": -2.13, "lower_mark_eV": -4.2, "upper_mark_eV": -1.0}, "Cu 3d": {"electrons_per_atom": 9.7, "centre_eV": -3.23, "lower_mark_eV": -4.7, "upper_mark_eV": -1.5}, "Ge 4s": {"electrons_per_atom": 1.5, "centre_eV": -10.1, "lower_mark_eV": -11.7, "upper_mark_eV": -4.7}, "Ge 4p": {"electrons_per_atom": 3.3, "centre_eV": -4.79, "lower_mark_eV": -7.1, "upper_mark_eV": -1.4}}, "states_at_the_fermi_level_per_eV_per_atom": 0.32, "mean_states_per_eV_per_atom_in_ranges_from_the_fermi_level": {"−1.5 to 0 eV": 1.06, "−0.3 to 0 eV": 0.38, "0 to 0.3 eV": 0.3, "0 to 1.5 eV": 0.47}, "shares_at_the_fermi_level_percent": {"Co 3d": 34, "Ni 3d": 25, "Ge 4p": 16, "Cu 3d": 11, "Ge 4s": 2, "the rest": 12}, "states_at_the_fermi_level_per_eV_per_atom_of_its_element": {"Co 3d": 0.43, "Ni 3d": 0.32, "Cu 3d": 0.13, "Ge 4s": 0.027, "Ge 4p": 0.21}}, "ground_state": {"method": "r²SCAN", "program": "our DFT code", "energy_above_hull_meV_per_atom": 50, "magnetic_order": "antiferromagnetic"}, "notes_on_the_results": {"notes": ["Within 1.5 eV of the Fermi level the density of states, per eV and atom and averaged over about 0.1 eV, is highest (2.10) at the lower end of that range. Within 1.5 eV of the Fermi level it is lowest (0.30) at +0.20 eV."]}, "run_times": {"this_property": ["Our DFT code, r²SCAN single point with density of states (8 atoms, 486 k-points, 3,072-point k-mesh for the density of states, spin-polarised): 69 s on 16 vCPUs (AMD EPYC)."]}}